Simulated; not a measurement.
{"material": "Ti on GaN(10-10)", "family": "contacts to nitride semiconductors", "design": {"semiconductor": "GaN", "face": "(10-10)", "contact": "Ti"}, "name": "Ti on GaN(10-10)", "semiconductor": "GaN", "semiconductor_face": "(10-10)", "contact": "Ti", "contact_structure": "hcp", "contact_space_group": "P6_3/mmc", "spin": "none, so any magnetic order is left out", "terminating_element": null, "segregated_element": null, "method": "Periodic cells of alternating semiconductor and contact, each with two interfaces and its own orientation of the contact, which takes the strain. The learned potential PET-MAD chose each cell's endings and arrangement. Our DFT code then relaxed all but the semiconductor's middle in r²SCAN (PAW, 480 eV). A barrier joins r²SCAN's Fermi level to the bulk's HSE06 band edges through the electrostatic potential in that middle, with spin–orbit coupling in the valence edge. It and the interface energy are means of the cell's two interfaces. The interface energy is against the bulk semiconductor and the strained contact, whose strain energy is the learned potential's, at the chemical potentials given, and against the pure element for any added atoms. A relaxation has settled once its forces are under 0.12 eV/Å and the next step promises under 0.03 eV, or once they are under 0.35 eV/Å and two steps have gained under 0.03 eV.", "check_against_measurements": {"summary": "This method failed its comparison with measurements on such contacts. Against published electron barriers of 13 contacts on GaN and AlN, it was 1.16 eV off (root mean square), though studies of n-type and p-type layers differ by more than that among themselves. Within one study, the difference between two contacts was 1.00 eV off, which is worse than the 0.42 eV of predicting none. AlGaN₂, BN, most compounds and interface energies are unchecked. That comparison came before the search was made to favour stoichiometric faces, and a rerun of most of its cases was still worse than predicting none. The calculated gaps of GaN and AlN are 3.15 and 5.61 eV, against a measured 3.43 (Liu et al., MRS Proceedings) and 6.02 (Physical Review B 82, 075208, 2010). So these values are this method's, and aren't known to be a real contact's.", "properties": {}}, "notes": ["every interface is clean and at 0 K; the search lets the outer 3 to 4 Å of each crystal mix, which for a reactive metal can take up most or all of the contact, as that may be only 11 Å thick", "the search is short and can miss the lowest arrangement, and the barriers have no image lowering or band bending", "the k-mesh is shifted to leave out the zone's centre, so states at a band's very edge aren't sampled; a negative barrier means that the Fermi level lies in the band, and its size is rough", "VASP supplied the band edges' small steps from the k-mesh to the true extrema, and the spin–orbit shift"], "caution": "Some of these results are doubtful; see the notes after them.", "electron_barrier_eV": 0.89, "hole_barrier_eV": 2.26, "hse06_band_gap_eV": 3.15, "interface_energy_J_per_m2": -2.1, "values_are": "means over the cells", "cells_without_a_result": 0, "barrier_standard_error_eV": 0.19, "barrier_standard_error_is": "from the 0.27 eV by which such a contact's cells usually scatter", "chemical_potentials_against_the_elements_eV": {"Ga": -0.65, "N": -0.65, "Ti": 0.0}, "cells": [{"contact_face": "(0001)", "contact_strains_percent": [5.9, -6.9], "area_angstrom2": 66.2, "formula": "Ga56N62Ti54", "electron_barrier_eV": 0.89, "hole_barrier_eV": 2.26, "interface_energy_J_per_m2": -2.35, "rough_electron_barriers_at_the_semiconductors_upper_and_lower_faces_from_the_field_in_its_middle_eV": [0.68, 1.1], "k_mesh": [4, 4, 1], "largest_force_eV_per_angstrom": 0.107, "relaxation_settled": true, "thickest_mixed_layer_angstrom": 3.4, "contact_atoms": 54, "contact_atoms_over_3.6_angstrom_from_the_semiconductors": 20, "structure_from_the_learned_potential": {"lattice_angstrom": [[6.377, 5.194, 0.0], [-6.377, 5.194, 0.0], [0.527, 4.575, 34.184]], "species": ["Ti", "Ti", "Ti", "Ti", "Ti", "Ti", "Ti", "Ti", "Ti", "N", "N", "N", "N", "Ti", "Ti", "Ti", "Ti", "Ti", "Ti", "Ti", "Ti", "Ti", "N", "N", "Ga", "Ga", "Ga", "Ga", "Ga", "Ga", "Ga", "Ga", "N", "N", "N", "N", "N", "N", "N", "N", "Ga", "Ga", "Ga", "Ga", "Ga", "N", "Ga", "N", "Ga", "N", "Ga", "N", "Ga", "N", "Ga", "N", "Ga", "N", "Ga", "N", "Ga", "N", "Ga", "N", "Ga", "N", "Ga", "N", "Ga", "N", "Ga", "N", "Ga", "N", "Ga", "N", "Ga", "N", "Ga", "N", "Ga", "N", "Ga", "N", "Ga", "N", "Ga", "N", "Ga", "N", "Ga", "N", "Ga", "N", "Ga", "N", "Ga", "N", "Ga", "N", "Ga", "N", "Ga", "N", "Ga", "N", "Ga", "N", "Ga", "Ga", "Ga", "Ga", "N", "N", "N", "N", "Ga", "N", "N", "N", "N", "Ga", "Ga", "Ga", "Ga", "Ga", "Ti", "Ga", "N", "N", "N", "N", "Ti", "Ti", "N", "Ti", "Ti", "Ti", "Ti", "Ti", "Ti", "Ga", "N", "N", "N", "Ti", "Ti", "Ti", "Ti", "Ti", "Ti", "Ti", "Ti", "Ti", "Ti", "Ti", "Ti", "Ti", "Ti", "Ti", "Ti", "Ti", "Ti", "Ti", "Ti", "Ti", "Ti", "Ti", "Ti", "Ti", "Ti", "Ti"], "cartesian_positions_angstrom": [[3.312, 3.16, -13.673], [-1.848, 2.773, -13.585], [-0.2, 7.271, -13.475], [1.647, 9.178, -13.524], [1.067, 1.615, -13.16], [5.196, 5.124, -13.082], [0.071, 4.591, -12.875], [-2.635, 5.567, -12.928], [2.529, 5.949, -12.973], [3.605, 4.333, -12.067], [-1.58, 4.051, -11.876], [-3.628, 7.094, -12.037], [4.13, 6.751, -12.045], [-1.824, 7.85, -11.25], [1.904, 3.675, -11.258], [-3.298, 3.23, -11.194], [-0.608, 2.195, -11.088], [0.325, 9.576, -10.992], [0.971, 6.541, -10.895], [4.068, 5.476, -10.39], [-1.332, 5.081, -10.197], [-4.337, 6.172, -10.327], [-0.112, 0.576, -9.63], [-3.128, 4.884, -9.523], [0.501, 3.358, -9.096], [-0.357, 7.706, -9.052], [3.251, 3.155, -9.061], [3.028, 7.391, -8.907], [6.339, 5.26, -7.577], [-3.186, 5.075, -7.468], [0.0, 5.283, -7.364], [3.203, 5.279, -7.356], [-0.052, 8.482, -7.331], [-3.206, 3.156, -7.255], [0.051, 3.3, -7.237], [3.188, 3.326, -7.166], [-4.781, 5.812, -6.599], [-1.65, 5.838, -6.492], [4.846, 5.852, -6.461], [1.576, 5.872, -6.414], [-1.557, 2.591, -6.417], [1.614, 2.571, -6.39], [1.538, 7.811, -6.384], [-1.615, 7.805, -6.373], [1.594, 5.183, -4.586], [1.595, 3.224, -4.575], [-1.6, 5.191, -4.602], [-1.591, 3.242, -4.596], [4.795, 5.198, -4.605], [-1.589, 8.437, -4.568], [-4.789, 5.208, -4.636], [1.584, 8.455, -4.582], [0.0, 2.599, -3.682], [0.0, 0.642, -3.682], [-3.188, 2.599, -3.682], [3.188, 5.836, -3.682], [3.188, 2.599, -3.682], [-3.188, 5.836, -3.682], [0.0, 7.792, -3.682], [0.0, 5.836, -3.682], [3.188, 5.196, -1.841], [3.188, 3.239, -1.841], [0.0, 5.196, -1.841], [0.0, 3.239, -1.841], [0.0, 0.002, -1.841], [0.0, 8.433, -1.841], [-3.188, 5.196, -1.841], [-3.188, 3.239, -1.841], [1.594, 2.599, -0.92], [-4.783, 5.836, -0.92], [-1.594, 2.599, -0.92], [4.783, 5.836, -0.92], [-1.594, 7.792, -0.92], [-1.594, 5.836, -0.92], [1.594, 7.792, -0.92], [1.594, 5.836, -0.92], [4.783, 5.196, 0.92], [-1.594, 8.433, 0.92], [1.594, 5.196, 0.92], [1.594, 3.239, 0.92], [-4.783, 5.196, 0.92], [1.594, 8.433, 0.92], [-1.594, 5.196, 0.92], [-1.594, 3.239, 0.92], [3.188, 2.599, 1.841], [-3.188, 5.836, 1.841], [0.0, 2.599, 1.841], [0.0, 0.642, 1.841], [0.0, 7.792, 1.841], [0.0, 5.836, 1.841], [-3.188, 2.599, 1.841], [3.188, 5.836, 1.841], [0.0, 0.002, 3.682], [0.0, 8.433, 3.682], [3.188, 5.196, 3.682], [3.188, 3.239, 3.682], [-3.188, 5.196, 3.682], [-3.188, 3.239, 3.682], [0.0, 5.196, 3.682], [0.0, 3.239, 3.682], [-1.608, 7.803, 4.616], [-1.589, 5.839, 4.593], [1.602, 2.595, 4.595], [-4.794, 5.832, 4.597], [1.576, 7.794, 4.568], [1.604, 5.847, 4.597], [-1.571, 2.588, 4.576], [4.778, 5.831, 4.628], [1.621, 5.169, 6.399], [-1.556, 5.2, 6.402], [4.796, 5.185, 6.463], [-4.832, 5.227, 6.416], [1.623, 3.234, 6.423], [-1.625, 8.429, 6.477], [-1.55, 3.248, 6.472], [1.552, 8.456, 6.479], [3.194, 7.761, 7.082], [-3.187, 5.785, 7.249], [0.045, 5.845, 7.299], [3.198, 5.89, 7.372], [-0.018, 0.692, 7.393], [3.169, 2.64, 7.522], [-0.04, 7.779, 7.421], [0.073, 2.69, 7.52], [0.175, 4.949, 9.041], [-0.104, 10.359, 9.173], [-3.231, 5.519, 9.137], [2.875, 5.665, 9.288], [-0.328, 8.467, 9.199], [-4.919, 6.015, 10.1], [-2.838, 3.987, 10.273], [4.841, 6.012, 10.291], [1.956, 2.876, 10.222], [-1.179, 7.275, 10.384], [-2.733, 8.11, 11.108], [3.565, 7.555, 11.302], [4.016, 4.715, 11.535], [-1.09, 4.45, 11.186], [-0.072, 1.354, 11.552], [1.448, 5.651, 11.456], [-3.857, 5.188, 11.741], [0.773, 8.322, 11.841], [-1.965, 5.804, 12.368], [-1.146, 2.874, 12.491], [1.622, 1.665, 12.669], [-2.912, 7.469, 13.076], [0.698, 3.378, 13.333], [-0.268, 6.348, 13.418], [-0.815, 9.349, 13.806], [-2.078, 4.314, 13.808], [2.721, 5.093, 13.988], [2.007, 8.089, 14.06], [4.679, 6.817, 14.013], [-5.106, 5.736, 14.274], [-0.387, 4.636, 15.988], [1.77, 6.273, 16.243], [-1.316, 7.483, 15.751], [2.342, 3.229, 15.905], [-2.732, 2.96, 16.353], [0.843, 8.991, 16.375], [4.522, 5.048, 16.277], [-3.14, 5.691, 16.161], [0.069, 1.914, 16.141], [0.508, 3.537, 18.499], [2.74, 5.296, 18.685], [-0.101, 6.469, 18.235], [-2.953, 7.591, 18.274], [4.992, 6.792, 18.326], [1.854, 8.211, 18.857], [-0.8, 9.349, 18.742], [-2.182, 4.789, 18.594], [-4.986, 5.804, 18.283]]}, "structure_relaxed_in_r2scan": {"lattice_angstrom": [[6.377, 5.194, 0.0], [-6.377, 5.194, 0.0], [0.614, 4.501, 34.172]], "species": ["Ti", "Ti", "Ti", "Ti", "Ti", "Ti", "Ti", "Ti", "Ti", "N", "N", "N", "N", "Ti", "Ti", "Ti", "Ti", "Ti", "Ti", "Ti", "Ti", "Ti", "N", "N", "Ga", "Ga", "Ga", "Ga", "Ga", "Ga", "Ga", "Ga", "N", "N", "N", "N", "N", "N", "N", "N", "Ga", "Ga", "Ga", "Ga", "Ga", "N", "Ga", "N", "Ga", "N", "Ga", "N", "Ga", "N", "Ga", "N", "Ga", "N", "Ga", "N", "Ga", "N", "Ga", "N", "Ga", "N", "Ga", "N", "Ga", "N", "Ga", "N", "Ga", "N", "Ga", "N", "Ga", "N", "Ga", "N", "Ga", "N", "Ga", "N", "Ga", "N", "Ga", "N", "Ga", "N", "Ga", "N", "Ga", "N", "Ga", "N", "Ga", "N", "Ga", "N", "Ga", "N", "Ga", "N", "Ga", "N", "Ga", "N", "Ga", "Ga", "Ga", "Ga", "N", "N", "N", "N", "Ga", "N", "N", "N", "N", "Ga", "Ga", "Ga", "Ga", "Ga", "Ti", "Ga", "N", "N", "N", "N", "Ti", "Ti", "N", "Ti", "Ti", "Ti", "Ti", "Ti", "Ti", "Ga", "N", "N", "N", "Ti", "Ti", "Ti", "Ti", "Ti", "Ti", "Ti", "Ti", "Ti", "Ti", "Ti", "Ti", "Ti", "Ti", "Ti", "Ti", "Ti", "Ti", "Ti", "Ti", "Ti", "Ti", "Ti", "Ti", "Ti", "Ti", "Ti"], "cartesian_positions_angstrom": [[3.21, 3.198, -13.697], [-1.93, 2.773, -13.603], [-0.326, 7.236, -13.571], [1.572, 9.096, -13.528], [1.022, 1.565, -13.138], [5.127, 5.145, -13.06], [0.0, 4.544, -12.902], [-2.692, 5.557, -12.848], [2.443, 5.949, -13.019], [3.523, 4.352, -12.089], [-1.621, 4.012, -11.861], [-3.692, 7.121, -12.044], [4.048, 6.744, -12.065], [-1.874, 7.873, -11.278], [1.85, 3.681, -11.275], [-3.342, 3.153, -11.2], [-0.651, 2.117, -11.094], [0.338, 9.613, -11.005], [0.832, 6.585, -10.988], [3.918, 5.486, -10.422], [-1.39, 5.047, -10.198], [-4.314, 6.21, -10.271], [0.006, 0.59, -9.573], [-3.138, 4.95, -9.439], [0.424, 3.301, -9.103], [-0.346, 7.724, -9.066], [3.226, 3.198, -9.084], [3.026, 7.397, -8.89], [6.358, 5.261, -7.569], [-3.183, 5.081, -7.433], [-0.008, 5.303, -7.422], [3.215, 5.293, -7.405], [-0.05, 8.486, -7.322], [-3.211, 3.166, -7.23], [0.044, 3.303, -7.235], [3.183, 3.325, -7.18], [-4.777, 5.825, -6.559], [-1.64, 5.849, -6.473], [4.849, 5.853, -6.455], [1.574, 5.869, -6.433], [-1.558, 2.593, -6.413], [1.611, 2.587, -6.388], [1.532, 7.81, -6.383], [-1.617, 7.814, -6.38], [1.592, 5.188, -4.609], [1.595, 3.232, -4.563], [-1.597, 5.194, -4.613], [-1.591, 3.245, -4.582], [4.796, 5.2, -4.619], [-1.591, 8.44, -4.559], [-4.789, 5.21, -4.642], [1.583, 8.456, -4.57], [0.0, 2.599, -3.682], [0.0, 0.642, -3.682], [-3.188, 2.599, -3.682], [3.188, 5.836, -3.682], [3.188, 2.599, -3.682], [-3.188, 5.836, -3.682], [0.0, 7.792, -3.682], [0.0, 5.836, -3.682], [3.188, 5.196, -1.841], [3.188, 3.239, -1.841], [0.0, 5.196, -1.841], [0.0, 3.239, -1.841], [0.0, 0.002, -1.841], [0.0, 8.433, -1.841], [-3.188, 5.196, -1.841], [-3.188, 3.239, -1.841], [1.594, 2.599, -0.92], [-4.783, 5.836, -0.92], [-1.594, 2.599, -0.92], [4.783, 5.836, -0.92], [-1.594, 7.792, -0.92], [-1.594, 5.836, -0.92], [1.594, 7.792, -0.92], [1.594, 5.836, -0.92], [4.783, 5.196, 0.92], [-1.594, 8.433, 0.92], [1.594, 5.196, 0.92], [1.594, 3.239, 0.92], [-4.783, 5.196, 0.92], [1.594, 8.433, 0.92], [-1.594, 5.196, 0.92], [-1.594, 3.239, 0.92], [3.188, 2.599, 1.841], [-3.188, 5.836, 1.841], [0.0, 2.599, 1.841], [0.0, 0.642, 1.841], [0.0, 7.792, 1.841], [0.0, 5.836, 1.841], [-3.188, 2.599, 1.841], [3.188, 5.836, 1.841], [0.0, 0.002, 3.682], [0.0, 8.433, 3.682], [3.188, 5.196, 3.682], [3.188, 3.239, 3.682], [-3.188, 5.196, 3.682], [-3.188, 3.239, 3.682], [0.0, 5.196, 3.682], [0.0, 3.239, 3.682], [-1.611, 7.8, 4.632], [-1.588, 5.84, 4.582], [1.603, 2.597, 4.606], [-4.793, 5.834, 4.584], [1.576, 7.793, 4.584], [1.603, 5.846, 4.581], [-1.572, 2.586, 4.593], [4.781, 5.83, 4.613], [1.622, 5.174, 6.398], [-1.553, 5.193, 6.406], [4.789, 5.187, 6.462], [-4.833, 5.222, 6.412], [1.624, 3.239, 6.417], [-1.631, 8.431, 6.479], [-1.552, 3.243, 6.467], [1.546, 8.452, 6.47], [3.189, 7.77, 7.125], [-3.184, 5.774, 7.235], [0.043, 5.833, 7.296], [3.195, 5.889, 7.346], [-0.018, 0.693, 7.367], [3.15, 2.643, 7.554], [-0.051, 7.77, 7.437], [0.078, 2.688, 7.538], [0.256, 4.974, 9.052], [-0.132, 10.35, 9.151], [-3.293, 5.514, 9.118], [2.869, 5.76, 9.295], [-0.298, 8.453, 9.22], [-4.94, 6.003, 10.076], [-2.812, 3.999, 10.204], [4.828, 6.038, 10.235], [1.917, 2.872, 10.333], [-1.172, 7.259, 10.402], [-2.702, 8.142, 11.048], [3.528, 7.598, 11.305], [4.029, 4.723, 11.514], [-1.117, 4.487, 11.143], [-0.115, 1.371, 11.531], [1.461, 5.611, 11.437], [-3.868, 5.205, 11.714], [0.783, 8.361, 11.824], [-1.96, 5.879, 12.302], [-1.164, 2.884, 12.434], [1.631, 1.733, 12.549], [-2.921, 7.503, 13.011], [0.678, 3.415, 13.278], [-0.256, 6.376, 13.352], [-0.82, 9.414, 13.787], [-2.053, 4.356, 13.756], [2.793, 5.031, 13.986], [2.018, 8.082, 14.041], [4.627, 6.857, 13.979], [-5.083, 5.734, 14.22], [-0.464, 4.692, 16.0], [1.803, 6.239, 16.318], [-1.373, 7.501, 15.666], [2.35, 3.216, 15.855], [-2.804, 3.017, 16.321], [0.793, 8.926, 16.333], [4.513, 5.032, 16.311], [-3.15, 5.692, 16.131], [0.032, 1.964, 16.064], [0.638, 3.607, 18.354], [2.849, 5.293, 18.74], [-0.08, 6.512, 18.219], [-2.84, 7.676, 18.176], [5.014, 6.895, 18.261], [1.897, 8.309, 18.789], [-0.74, 9.443, 18.782], [-2.119, 4.799, 18.568], [-4.996, 5.898, 18.144]]}}, {"contact_face": "(10-11)", "contact_strains_percent": [6.1, 0.5], "area_angstrom2": 66.2, "formula": "Ga68N73Ti48", "electron_barrier_eV": 0.9, "hole_barrier_eV": 2.26, "interface_energy_J_per_m2": -1.84, "rough_electron_barriers_at_the_semiconductors_upper_and_lower_faces_from_the_field_in_its_middle_eV": [0.97, 0.82], "k_mesh": [4, 4, 1], "largest_force_eV_per_angstrom": 0.111, "relaxation_settled": true, "thickest_mixed_layer_angstrom": 3.8, "contact_atoms": 48, "contact_atoms_over_3.6_angstrom_from_the_semiconductors": 14, "structure_from_the_learned_potential": {"lattice_angstrom": [[3.188, 5.194, 0.0], [-9.565, 5.194, 0.0], [-2.075, -1.128, 36.89]], "species": ["Ti", "Ti", "Ti", "Ti", "N", "Ti", "Ti", "Ti", "Ti", "N", "N", "Ti", "Ti", "Ti", "Ti", "Ti", "Ti", "Ti", "Ga", "N", "N", "Ti", "Ga", "Ga", "Ga", "Ga", "Ga", "Ga", "N", "Ga", "N", "N", "N", "N", "N", "N", "N", "Ga", "Ga", "Ga", "Ga", "Ga", "Ga", "Ga", "Ga", "N", "N", "N", "N", "N", "N", "N", "N", "Ga", "Ga", "Ga", "Ga", "Ga", "N", "Ga", "N", "Ga", "N", "Ga", "N", "Ga", "N", "Ga", "N", "Ga", "N", "Ga", "N", "Ga", "N", "Ga", "N", "Ga", "N", "Ga", "N", "Ga", "N", "Ga", "N", "Ga", "N", "Ga", "N", "Ga", "N", "Ga", "N", "Ga", "N", "Ga", "N", "Ga", "N", "Ga", "N", "Ga", "N", "Ga", "N", "Ga", "N", "Ga", "N", "Ga", "N", "Ga", "N", "Ga", "N", "Ga", "N", "Ga", "N", "Ga", "N", "Ga", "Ga", "Ga", "Ga", "N", "N", "N", "N", "Ga", "N", "Ga", "Ga", "N", "N", "N", "Ga", "N", "Ga", "Ga", "N", "N", "Ga", "Ga", "N", "Ga", "N", "N", "N", "Ga", "Ga", "N", "Ga", "Ti", "N", "Ti", "Ti", "Ti", "Ti", "Ti", "Ti", "Ti", "N", "N", "N", "Ti", "Ti", "Ti", "Ti", "Ti", "Ti", "Ti", "Ti", "Ti", "Ti", "Ti", "Ti", "Ti", "Ti", "Ti", "Ti", "Ti", "Ti", "Ti", "Ti", "Ti", "Ti", "Ti", "Ti"], "cartesian_positions_angstrom": [[-4.848, 7.587, -16.534], [-6.555, 5.004, -16.455], [0.976, 6.37, -15.824], [-0.978, 3.952, -15.921], [-5.312, 9.562, -15.978], [-3.902, 4.948, -15.567], [-2.008, 7.133, -15.436], [0.772, 1.178, -15.432], [2.26, 3.947, -15.512], [-4.039, 6.934, -14.8], [-2.073, 4.999, -14.517], [-4.493, 8.903, -14.269], [-2.882, 3.096, -13.928], [-5.906, 6.559, -13.942], [-0.412, 5.216, -13.363], [-0.931, 0.989, -13.258], [-3.206, 6.152, -13.112], [-5.397, 4.162, -12.933], [-7.971, 5.683, -12.648], [1.274, 4.968, -12.166], [-4.781, 5.759, -12.048], [1.549, 3.055, -12.048], [-4.944, 8.098, -11.899], [-1.506, 3.1, -11.811], [-1.097, 7.334, -11.809], [-1.591, 5.27, -10.143], [-4.779, 5.203, -10.143], [1.561, 5.144, -10.134], [-4.753, 3.231, -10.151], [-7.996, 5.235, -10.142], [1.597, 3.164, -10.093], [-4.803, 8.446, -10.03], [-1.573, 3.329, -9.928], [-3.2, 5.85, -9.227], [-0.051, 0.62, -9.229], [0.026, 5.858, -9.215], [-6.375, 5.806, -9.214], [-3.171, 7.801, -9.216], [-0.008, 2.565, -9.139], [-6.369, 7.748, -9.151], [-3.174, 2.625, -9.134], [-3.191, 5.202, -7.354], [0.003, 5.184, -7.347], [-6.392, 10.368, -7.35], [-6.375, 5.175, -7.349], [-3.182, 8.418, -7.373], [0.013, 3.227, -7.333], [-6.383, 8.417, -7.347], [-3.197, 3.247, -7.324], [-7.977, 5.821, -6.458], [-1.592, 5.833, -6.453], [-4.785, 5.833, -6.448], [1.591, 5.834, -6.443], [-4.776, 7.787, -6.433], [-1.594, 2.598, -6.416], [-1.6, 7.789, -6.421], [-7.967, 7.777, -6.412], [-1.594, 5.196, -4.593], [-1.594, 3.241, -4.597], [1.594, 5.194, -4.588], [1.595, 3.238, -4.596], [-4.782, 5.195, -4.592], [-4.785, 3.239, -4.599], [-7.971, 5.192, -4.593], [-4.781, 8.432, -4.606], [-3.188, 2.599, -3.682], [0.0, 5.836, -3.682], [0.0, 2.599, -3.682], [0.0, 0.642, -3.682], [-3.188, 7.792, -3.682], [-3.188, 5.836, -3.682], [-6.377, 7.792, -3.682], [-6.377, 5.836, -3.682], [0.0, 5.196, -1.841], [0.0, 3.239, -1.841], [0.0, 0.002, -1.841], [-6.377, 8.433, -1.841], [-3.188, 5.196, -1.841], [-3.188, 3.239, -1.841], [-6.377, 5.196, -1.841], [-3.188, 8.433, -1.841], [-1.594, 2.599, -0.92], [1.594, 5.836, -0.92], [1.594, 2.599, -0.92], [-7.971, 5.836, -0.92], [-4.783, 2.599, -0.92], [-1.594, 5.836, -0.92], [-4.783, 7.792, -0.92], [-4.783, 5.836, -0.92], [1.594, 5.196, 0.92], [1.594, 3.239, 0.92], [-7.971, 5.196, 0.92], [-4.783, 8.433, 0.92], [-1.594, 5.196, 0.92], [-1.594, 3.239, 0.92], [-4.783, 5.196, 0.92], [-4.783, 3.239, 0.92], [0.0, 2.599, 1.841], [0.0, 0.642, 1.841], [-6.377, 7.792, 1.841], [-6.377, 5.836, 1.841], [-3.188, 2.599, 1.841], [0.0, 5.836, 1.841], [-3.188, 7.792, 1.841], [-3.188, 5.836, 1.841], [0.0, 0.002, 3.682], [-6.377, 8.433, 3.682], [-6.377, 5.196, 3.682], [-3.188, 8.433, 3.682], [0.0, 5.196, 3.682], [0.0, 3.239, 3.682], [-3.188, 5.196, 3.682], [-3.188, 3.239, 3.682], [1.599, 2.599, 4.591], [-7.974, 5.836, 4.612], [-4.788, 7.794, 4.587], [-4.784, 5.839, 4.6], [-1.593, 2.599, 4.587], [1.595, 5.836, 4.608], [-4.782, 2.595, 4.578], [-1.592, 5.834, 4.607], [-4.793, 5.194, 6.421], [1.604, 5.2, 6.436], [-1.582, 5.196, 6.437], [-7.981, 5.195, 6.442], [-4.788, 3.239, 6.424], [-1.586, 3.241, 6.444], [-4.8, 8.433, 6.439], [1.61, 3.241, 6.447], [-3.198, 7.775, 7.301], [-3.193, 5.826, 7.338], [-3.2, 2.603, 7.318], [0.02, 2.603, 7.328], [-6.382, 5.832, 7.363], [0.017, 5.85, 7.367], [-0.007, 0.642, 7.398], [-6.374, 7.784, 7.375], [-3.222, 8.411, 9.122], [-3.205, 5.214, 9.16], [-6.401, 5.162, 9.171], [0.045, 3.322, 9.162], [-3.22, 3.268, 9.184], [0.056, 5.284, 9.214], [-6.391, 10.378, 9.229], [-6.384, 8.424, 9.267], [-1.571, 2.74, 9.964], [-1.593, 5.857, 10.058], [-4.802, 5.769, 10.092], [-7.976, 5.804, 10.099], [-4.724, 7.765, 10.16], [-4.87, 2.702, 10.159], [1.631, 5.969, 10.205], [1.551, 2.608, 10.182], [-1.631, 5.454, 11.96], [-1.4, 3.345, 11.999], [-4.939, 5.622, 12.061], [-7.922, 5.63, 12.066], [-1.248, 1.239, 12.146], [-6.317, 8.238, 12.252], [-3.401, 3.067, 12.37], [0.547, 3.856, 12.557], [-3.278, 8.136, 12.641], [-6.55, 6.552, 13.291], [-1.584, 7.022, 13.299], [-4.968, 9.176, 13.398], [2.868, 4.892, 14.256], [-2.947, 5.918, 14.367], [-8.196, 7.464, 14.375], [0.042, 6.062, 14.309], [-1.511, 3.34, 14.412], [-6.85, 4.971, 14.611], [-4.515, 3.409, 14.609], [-5.242, 7.47, 14.622], [-3.09, 7.934, 16.571], [-4.699, 5.419, 16.573], [-0.816, 1.445, 16.479], [0.743, 4.074, 16.386], [-5.867, 9.281, 16.951], [-7.462, 6.725, 16.975], [-3.32, 2.824, 16.921], [-1.771, 5.384, 16.844], [-6.596, 4.47, 18.566], [-4.819, 7.23, 18.636], [-1.122, 3.409, 18.754], [0.499, 6.057, 18.772], [0.144, 0.919, 19.014], [1.694, 3.578, 18.988], [-3.713, 4.672, 19.006], [-2.1, 7.145, 19.241]]}, "structure_relaxed_in_r2scan": {"lattice_angstrom": [[3.188, 5.194, 0.0], [-9.565, 5.194, 0.0], [-2.032, -1.173, 36.875]], "species": ["Ti", "Ti", "Ti", "Ti", "N", "Ti", "Ti", "Ti", "Ti", "N", "N", "Ti", "Ti", "Ti", "Ti", "Ti", "Ti", "Ti", "Ga", "N", "N", "Ti", "Ga", "Ga", "Ga", "Ga", "Ga", "Ga", "N", "Ga", "N", "N", "N", "N", "N", "N", "N", "Ga", "Ga", "Ga", "Ga", "Ga", "Ga", "Ga", "Ga", "N", "N", "N", "N", "N", "N", "N", "N", "Ga", "Ga", "Ga", "Ga", "Ga", "N", "Ga", "N", "Ga", "N", "Ga", "N", "Ga", "N", "Ga", "N", "Ga", "N", "Ga", "N", "Ga", "N", "Ga", "N", "Ga", "N", "Ga", "N", "Ga", "N", "Ga", "N", "Ga", "N", "Ga", "N", "Ga", "N", "Ga", "N", "Ga", "N", "Ga", "N", "Ga", "N", "Ga", "N", "Ga", "N", "Ga", "N", "Ga", "N", "Ga", "N", "Ga", "N", "Ga", "N", "Ga", "N", "Ga", "N", "Ga", "N", "Ga", "N", "Ga", "Ga", "Ga", "Ga", "N", "N", "N", "N", "Ga", "N", "Ga", "Ga", "N", "N", "N", "Ga", "N", "Ga", "Ga", "N", "N", "Ga", "Ga", "N", "Ga", "N", "N", "N", "Ga", "Ga", "N", "Ga", "Ti", "N", "Ti", "Ti", "Ti", "Ti", "Ti", "Ti", "Ti", "N", "N", "N", "Ti", "Ti", "Ti", "Ti", "Ti", "Ti", "Ti", "Ti", "Ti", "Ti", "Ti", "Ti", "Ti", "Ti", "Ti", "Ti", "Ti", "Ti", "Ti", "Ti", "Ti", "Ti", "Ti", "Ti"], "cartesian_positions_angstrom": [[-4.874, 7.594, -16.466], [-6.604, 5.007, -16.405], [0.918, 6.376, -15.811], [-0.986, 3.932, -15.92], [-5.368, 9.563, -15.95], [-3.971, 4.955, -15.558], [-2.045, 7.096, -15.397], [0.688, 1.185, -15.509], [2.216, 3.929, -15.472], [-4.067, 6.961, -14.732], [-2.09, 5.025, -14.508], [-4.689, 8.931, -14.181], [-2.945, 3.137, -13.944], [-6.001, 6.548, -14.01], [-0.395, 5.122, -13.365], [-0.947, 1.052, -13.287], [-3.229, 6.131, -13.087], [-5.457, 4.197, -13.029], [-8.005, 5.75, -12.577], [1.252, 5.065, -12.148], [-4.814, 5.748, -12.031], [1.755, 3.186, -12.115], [-4.879, 7.992, -11.853], [-1.595, 3.164, -11.827], [-1.138, 7.428, -11.84], [-1.588, 5.304, -10.186], [-4.788, 5.176, -10.146], [1.57, 5.18, -10.139], [-4.745, 3.217, -10.095], [-7.996, 5.226, -10.155], [1.639, 3.21, -10.118], [-4.784, 8.442, -9.99], [-1.565, 3.34, -9.931], [-3.202, 5.845, -9.22], [-0.037, 0.649, -9.216], [0.025, 5.871, -9.211], [-6.377, 5.81, -9.204], [-3.164, 7.794, -9.188], [0.031, 2.594, -9.188], [-6.367, 7.755, -9.159], [-3.16, 2.636, -9.126], [-3.185, 5.203, -7.368], [0.007, 5.191, -7.367], [-6.387, 10.382, -7.367], [-6.376, 5.179, -7.36], [-3.177, 8.423, -7.337], [0.023, 3.237, -7.343], [-6.382, 8.428, -7.334], [-3.186, 3.251, -7.301], [-7.975, 5.828, -6.45], [-1.587, 5.836, -6.45], [-4.782, 5.836, -6.444], [1.594, 5.839, -6.439], [-4.779, 7.791, -6.434], [-1.579, 2.601, -6.428], [-1.592, 7.792, -6.417], [-7.966, 7.785, -6.421], [-1.593, 5.195, -4.603], [-1.59, 3.241, -4.592], [1.594, 5.195, -4.6], [1.595, 3.239, -4.589], [-4.782, 5.196, -4.602], [-4.784, 3.241, -4.585], [-7.972, 5.193, -4.603], [-4.782, 8.432, -4.595], [-3.188, 2.599, -3.682], [0.0, 5.836, -3.682], [0.0, 2.599, -3.682], [0.0, 0.642, -3.682], [-3.188, 7.792, -3.682], [-3.188, 5.836, -3.682], [-6.377, 7.792, -3.682], [-6.377, 5.836, -3.682], [0.0, 5.196, -1.841], [0.0, 3.239, -1.841], [0.0, 0.002, -1.841], [-6.377, 8.433, -1.841], [-3.188, 5.196, -1.841], [-3.188, 3.239, -1.841], [-6.377, 5.196, -1.841], [-3.188, 8.433, -1.841], [-1.594, 2.599, -0.92], [1.594, 5.836, -0.92], [1.594, 2.599, -0.92], [-7.971, 5.836, -0.92], [-4.783, 2.599, -0.92], [-1.594, 5.836, -0.92], [-4.783, 7.792, -0.92], [-4.783, 5.836, -0.92], [1.594, 5.196, 0.92], [1.594, 3.239, 0.92], [-7.971, 5.196, 0.92], [-4.783, 8.433, 0.92], [-1.594, 5.196, 0.92], [-1.594, 3.239, 0.92], [-4.783, 5.196, 0.92], [-4.783, 3.239, 0.92], [0.0, 2.599, 1.841], [0.0, 0.642, 1.841], [-6.377, 7.792, 1.841], [-6.377, 5.836, 1.841], [-3.188, 2.599, 1.841], [0.0, 5.836, 1.841], [-3.188, 7.792, 1.841], [-3.188, 5.836, 1.841], [0.0, 0.002, 3.682], [-6.377, 8.433, 3.682], [-6.377, 5.196, 3.682], [-3.188, 8.433, 3.682], [0.0, 5.196, 3.682], [0.0, 3.239, 3.682], [-3.188, 5.196, 3.682], [-3.188, 3.239, 3.682], [1.598, 2.598, 4.602], [-7.974, 5.836, 4.603], [-4.788, 7.794, 4.596], [-4.784, 5.839, 4.589], [-1.593, 2.6, 4.601], [1.596, 5.838, 4.596], [-4.782, 2.594, 4.588], [-1.592, 5.833, 4.599], [-4.794, 5.193, 6.426], [1.606, 5.202, 6.438], [-1.584, 5.198, 6.446], [-7.979, 5.196, 6.45], [-4.787, 3.239, 6.415], [-1.588, 3.244, 6.441], [-4.798, 8.436, 6.427], [1.61, 3.245, 6.438], [-3.197, 7.778, 7.313], [-3.197, 5.828, 7.331], [-3.203, 2.608, 7.337], [0.021, 2.608, 7.345], [-6.378, 5.838, 7.352], [0.02, 5.855, 7.349], [-0.006, 0.65, 7.382], [-6.371, 7.789, 7.384], [-3.209, 8.423, 9.107], [-3.217, 5.215, 9.18], [-6.394, 5.168, 9.187], [0.046, 3.322, 9.161], [-3.232, 3.265, 9.177], [0.062, 5.286, 9.215], [-6.397, 10.381, 9.242], [-6.377, 8.434, 9.23], [-1.583, 2.751, 9.978], [-1.584, 5.846, 10.025], [-4.809, 5.81, 10.103], [-7.98, 5.814, 10.087], [-4.705, 7.822, 10.197], [-4.892, 2.684, 10.196], [1.632, 5.973, 10.206], [1.563, 2.61, 10.193], [-1.739, 5.508, 11.947], [-1.439, 3.396, 11.967], [-4.915, 5.621, 12.069], [-7.874, 5.515, 12.047], [-1.151, 1.284, 12.178], [-6.342, 8.206, 12.271], [-3.414, 3.04, 12.372], [0.578, 3.962, 12.46], [-3.274, 8.112, 12.68], [-6.58, 6.51, 13.294], [-1.565, 7.006, 13.351], [-4.976, 9.143, 13.415], [2.863, 4.858, 14.253], [-2.925, 5.923, 14.413], [-8.218, 7.447, 14.332], [0.074, 6.082, 14.301], [-1.46, 3.333, 14.292], [-6.882, 4.941, 14.633], [-4.479, 3.428, 14.613], [-5.277, 7.441, 14.641], [-3.108, 7.929, 16.569], [-4.717, 5.404, 16.584], [-0.814, 1.45, 16.458], [0.741, 4.062, 16.392], [-5.912, 9.229, 16.951], [-7.513, 6.68, 16.955], [-3.369, 2.801, 16.954], [-1.794, 5.366, 16.876], [-6.578, 4.436, 18.589], [-4.801, 7.218, 18.633], [-1.124, 3.359, 18.754], [0.474, 6.003, 18.729], [0.127, 0.841, 19.002], [1.687, 3.477, 18.979], [-3.707, 4.657, 19.01], [-2.102, 7.112, 19.224]]}}], "notes_on_the_results": {"known_limit": "This design's search didn't favour stoichiometric faces.", "notes": ["in cell 1 one or more of the contact's atoms have at least four N neighbours, as in their nitride, which the mixed layer's thickness can miss; the barrier is that of this reacted interface", "in cell 1 the two interfaces together hold much more N than the semiconductor's formula gives, as the search could add and remove atoms; a real contact with less N to draw on could have another barrier", "the chemical potentials given are in the middle of the range that the two crystals allow; the search could add or remove atoms at those, as if from a reservoir, and the interface energy includes what that gained; had the two crystals been their only source, with pure elements left over, the same cells would give about −1.7 J/m², or less if those elements reacted in turn", "in all of its cells the two crystals have mixed, so the interface isn't abrupt: the barrier there is that of the mixed layer found, and not of the contact's own crystal and face, and the interface energy includes the heat of that reaction, as far as this thin cell and short search let it go"]}, "run_times": ["structure search with the learned potential PET-MAD, 2 runs (172 to 189 atoms): 712 to 774 s each on 16 vCPUs (AMD EPYC).", "r²SCAN relaxation in our DFT code, 2 runs (172 to 189 atoms): 317 to 580 s each on 16 vCPUs (AMD EPYC, Intel Xeon).", "r²SCAN single point in our DFT code (172 atoms): 1,495 s on 16 vCPUs (AMD EPYC).", "r²SCAN single point in our DFT code (189 atoms): 352 s on 16 vCPUs (AMD EPYC)."]}